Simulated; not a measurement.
{"formula": "W3Mo", "space_group": "I4/mmm", "property": "phonon-limited electrical resistivity", "method": {"name": "Harmonic phonons and their coupling to the electrons by linear response in r²SCAN, without spin–orbit coupling, and then the Boltzmann equation, whose result our own script scales to the converged plasma energy", "program": "dft", "known_error": "In our tests it gave 0.35 to 1.6 times the measured resistivities of 37 compounds, and typically 0.85 times."}, "notes": ["W and Mo are ordered here on sites with like surroundings, over which a real sample may mix them at random. The resistivity is the ordered model's. Scattering by disorder is left out, and can far outweigh the phonons', so the disordered alloy's may be many times higher.", "The mesh of phonons stands for a supercell 11 Å wide. The electrons' smearing of 0.4 eV, with which the phonons were calculated, can hide a weak charge-density wave. For the sums over the Fermi surface, the phonons and their coupling were interpolated onto a much denser mesh.", "The resistivity that is given without an axis is the inverse of the conductivity's mean over directions, the mean free path is a mean too, and the plasma energy a root mean square.", "Spin–orbit coupling is left out, which may matter with W.", "In our tests on 20 superconductors, λ in r²SCAN was typically 1.5 times the value inferred from experiment."], "caution": "Some of these results are doubtful; see the notes after them.", "values": {"resistivity_300K_microohm_cm": 5.5, "resistivity_by_axis_300K_microohm_cm": {"a": 5.5, "c": 5.5}, "resistivity_rise_300K_percent_per_K": 0.37, "resistivity_77K_microohm_cm": 0.68, "resistivity_of_8nm_wire_along_best_of_three_axes_300K_microohm_cm": 16, "current_weighted_mean_free_path_300K_nm": 17, "drude_lifetime_300K_fs": 16, "electronic_thermal_conductivity_by_wiedemann_franz_300K_W_per_m_K": 130, "plasma_energy_eV": 7.5, "plasma_energy_by_axis_eV": {"a": 7.5, "c": 7.5}, "root_mean_square_fermi_speed_1e6_m_per_s": 0.9, "states_of_both_spins_at_fermi_level_per_eV_per_atom": 0.42, "electron_phonon_coupling_lambda": 0.29, "transport_electron_phonon_coupling": 0.28, "phonon_energy_below_which_half_of_the_transport_coupling_lies_meV": 21, "phonon_energy_below_which_half_of_the_resistivity_at_77K_lies_meV": 20}, "structure": {"cell": {"a": 4.479, "c": 12.642}, "sites": [["W", "4c", 0, 0.5, 0], ["W", "4d", 0, 0.5, 0.25], ["W", "4e", 0, 0, 0.125], ["Mo", "4e", 0, 0, 0.375]], "relaxed_in": "r²SCAN", "starting_structure": "a calculated one from the Alexandria database"}, "ground_state": {"method": "r²SCAN", "program": "dft", "energy_above_hull_meV_per_atom": 4, "magnetic_order": "none"}, "notes_on_the_results": {"notes": ["In μΩ cm, the resistivity is 1207 times the transport coupling, λ_tr, over the square of the plasma energy in eV, times 0.94 for how fully 300 K excites the phonons, and times 0.96 for the rest: the current favours the states that scatter least, and the bands change within kT of the Fermi level. The rise with temperature and the value at 77 K are by Ziman's formula, which at 77 K lay 10 to 80% above the full Boltzmann equation in our tests.", "The wire is a square one along a, the best of three directions at right angles, whose walls scatter every electron diffusely. Wires in other directions may differ: in our two tests on cubic metals, they gave up to 7% more in NiAl, and about twice as much in ReO₃.", "The mean free path isn't scaled to the converged plasma energy, and its convergence with the mesh for the Fermi surface wasn't checked. With an eighth of the points on the mesh for the Fermi surface, the resistivity comes out 1% higher, and the wire's differs by under 1%. The full mesh's density of states is within 3% of the converged one. The phonons' own mesh wasn't refined. The phonons were calculated directly at none of the wavevectors that would double the primitive cell, so an instability there could be missed."]}, "run_times": {"this_property": ["r²SCAN single point, 2 runs (8 atoms): 3 s (75 k-points) and 7 s (800 k-points) on 4 vCPUs (AMD EPYC).", "r²SCAN relaxation (8 atoms, 288 k-points, 5 steps): 8 s on 4 vCPUs (AMD EPYC).", "r²SCAN relaxation (8 atoms, 800 k-points, 6 steps): 15 s on 16 vCPUs (Intel Xeon).", "r²SCAN DFPT electron–phonon coupling with its ground state, Boltzmann resistivity and Eliashberg equations (8 atoms, 243 k-points, 9-point q-mesh, 4,608-point fine k- and q-mesh): 26 min on 60 vCPUs (AMD EPYC).", "Together these used 26 vCPU-hours."]}}